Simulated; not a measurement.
{"formula": "La2Au3Al", "space_group": "Pmm2", "property": "plasma frequency and Fermi velocity", "method": {"name": "r²SCAN", "program": "The DFT code and BoltzTraP2 26.3.1", "known_error": "In our tests on 28 metals, its plasma frequencies missed the measured ones by 13% in the median and were mostly too high, most of all in the magnets Fe and FeSn, at 1.7 and 2.6 times the measured."}, "notes": ["BoltzTraP2 interpolated the bands from 612 irreducible k-points. The sums over the Fermi surface are at 300 K, without spin–orbit coupling. The plasma frequency is Drude's, unscreened. All electrons are taken to have one mean free path λ, which isn't calculated. Correlations that make electrons heavier are left out."], "structure": {"cell": {"a": 3.825, "b": 4.624, "c": 8.198}, "sites": [["La", "1a", 0, 0, 0], ["La", "1b", 0, 0.5, 0.4784], ["Au", "1c", 0.5, 0, 0.331], ["Au", "1c", 0.5, 0, 0.6745], ["Au", "1d", 0.5, 0.5, 0.1308], ["Al", "1d", 0.5, 0.5, 0.8127]], "relaxed_in": "r²SCAN", "starting_structure": "a calculated one from the Open Quantum Materials Database"}, "values": {"plasma_frequency_eV": 3.53, "rms_fermi_velocity_1e5_m_per_s": 4.25, "resistivity_times_mean_free_path_1e-16_ohm_m2": 18.4, "lowest_plasma_frequency_eV": 2.95, "highest_plasma_frequency_eV": 3.9, "resistivity_times_mean_free_path_along_best_axis_1e-16_ohm_m2": 15.5, "resistivity_times_mean_free_path_along_worst_axis_1e-16_ohm_m2": 25.3}, "ground_state": {"method": "r²SCAN", "program": "dft", "energy_above_hull_meV_per_atom": 8, "magnetic_order": "none"}, "notes_on_the_results": {"notes": ["The plasma frequency is 3.90 eV along c, 3.67 along a and 2.95 along b, with a root mean square of 3.53. On their own k-mesh, these sums have 0.64 states per eV and atom at the Fermi level.", "The resistivity times λ is 15.5 × 10⁻¹⁶ Ω m² along c, 17.1 along a and 25.3 along b, with a harmonic mean of 18.4."]}, "run_times": {"this_property": ["r²SCAN single point with band energies (6 atoms, 320 k-points, bands at 100 k-points): 35 s on 4 vCPUs (AMD EPYC).", "r²SCAN single point with band energies, 4 runs (6 atoms, 320 k-points): from 19 s (bands at 320 k-points) to 22 s (bands at 612 k-points) on 16 vCPUs (AMD EPYC), summing to 82 s.", "BoltzTraP2, band interpolation and Boltzmann transport, 3 runs (6 atoms, 7 bands): from 6 s (100 irreducible k-points) to 9 s (612 irreducible k-points) on 4 vCPUs (AMD EPYC), summing to 22 s.", "Together these used 26 vCPU-minutes."]}}